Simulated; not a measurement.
{"formula": "CaAl2O(BO3)2", "space_group": "R32", "property": "Bader charges", "method": {"name": "r²SCAN, with Bader's analysis of the density", "program": "our DFT code", "known_error": "In our tests on over 100 crystals, our DFT code's and VASP's mean charges of an element differed by 0.01 e in the median, and by about 0.3 e at most, in perchlorates, where our DFT code's match a calculation with all the electrons."}, "notes": ["A Bader charge is not an oxidation state: in a salt it's usually smaller, and in an alloy it also counts how the atoms share the space.", "Our own script averages the atoms' charges, and gives any maximum of the density on a bond between two like atoms of a non-metal or metalloid to those atoms.", "The remaining notes are on the crystal's structure and ground state.", "The gap in r²SCAN is typically 20 to 30% too narrow, by our tests."], "caution": "The crystal's structure or ground state is in some doubt; see the notes after the results.", "structure": {"cell": {"a": 4.802, "c": 23.599}, "sites": [["Ca", "3a", 0, 0, 0], ["Al", "6c", 0, 0, 0.4289], ["B", "6c", 0, 0, 0.2675], ["O", "3b", 0, 0, 0.5], ["O", "18f", 0.0314, 0.4011, 0.9362]], "relaxed_in": "r²SCAN", "starting_structure": "a calculated one from the Open Quantum Materials Database"}, "values": {"mean_charges_e": {"Ca": 1.66, "Al": 2.58, "B": 2.43, "O": -1.67}, "mean_basin_volumes_Å3": {"Ca": 12.1, "Al": 3.6, "B": 1.6, "O": 17.9}}, "ground_state": {"method": "r²SCAN", "program": "our DFT code", "energy_above_hull_meV_per_atom": 28, "magnetic_order": "none"}, "notes_on_the_results": {"notes": ["The basins leave out 6% of the cell, where the density is under 0.001 electrons per bohr³.", "The remaining notes are on the crystal's structure and ground state.", "Another structure of this formula, one from the Materials Project in space group R-3c, lies 8 meV per atom below the crystal."]}, "run_times": {"this_property": ["Our DFT code, r²SCAN single point with Bader charges (12 atoms, 256 k-points): 14 s on 4 vCPUs (AMD EPYC)."]}}